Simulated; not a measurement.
{"formula": "KGdZnS3", "space_group": "Cmcm", "property": "relaxed structure and formation energy", "method": {"name": "r²SCAN+rVV10", "program": "dft"}, "notes": ["A learned potential took the relaxation's first steps, and DFT finished it. No distortion of lower symmetry was looked for, except any that an order of spins or orbitals brings, so the crystal may be unstable against one.", "The hull is built from a list of measured and predicted phases of these elements, in the same method. Most of those were relaxed by a learned potential and then loosely by DFT, which in a few left the potential's cell as it was.", "A label such as S1 counts that element's sites, in the structure's order.", "Our list of phases has no other structure of this formula, so none was compared.", "Its gap is called direct or indirect in the zone of the magnetic cell, which is twice as large as the crystal's primitive cell and folds its bands.", "The gap in r²SCAN+rVV10 is typically 20 to 30% too narrow, by our tests.", "r²SCAN+rVV10 can choose the wrong magnetic order, or give one to a crystal that really has none."], "structure": {"cell": {"a": 3.99, "b": 13.849, "c": 10.603}, "sites": [["K", "4c", 0, 0.2564, 0.25], ["Gd", "4a", 0, 0, 0], ["Zn", "4c", 0, 0.5383, 0.25], ["S", "4c", 0, 0.9377, 0.25], ["S", "8f", 0, 0.3727, 0.5676]], "relaxed_in": "r²SCAN+rVV10", "before_relaxation": {"source": "a calculated one from the Alexandria database", "space_group": "Cmcm", "cell": {"a": 4.024, "b": 14.335, "c": 10.712}, "sites": [["K", "4c", 0, 0.2544, 0.25], ["Gd", "4a", 0, 0, 0], ["Zn", "4c", 0, 0.5353, 0.25], ["S", "4c", 0, 0.9374, 0.25], ["S", "8f", 0, 0.3774, 0.5681]]}}, "values": {"formation_energy_eV_per_atom": -1.729, "energy_above_hull_meV_per_atom": 35, "cohesive_energy_eV_per_atom": 4.42, "band_gap_eV": 2.98, "gap_is_direct": false, "least_direct_gap_eV": 3.1, "density_g_per_cm3": 4.06, "volume_Å3_per_atom": 24.41, "magnetic_order": "antiferromagnetic", "kind_of_order_is_decided_in_this_method": true, "net_moment_μB_per_formula_unit": 0.0, "dimensions_of_bonding": 3, "is_polar": false, "nearest_neighbours_Å": {"Zn–S": 2.29, "Gd–S": 2.76, "K–S": 3.21}, "neighbours": {"K": "8 S (2 at 3.21, 4 at 3.30 and 2 at 3.73 Å) and 2 Zn at 3.62 Å [1 more S at 4.41 Å]", "Gd": "6 S (4 at 2.76 and 2 at 2.79 Å) [GdS₆ octahedron]", "Zn": "4 S (2 at 2.29 and 2 at 2.43 Å) [ZnS₄ tetrahedron, angles 108 to 115°]", "S1": "2 Zn at 2.43 Å (110° apart), 2 Gd at 2.79 Å and 2 K at 3.21 Å", "S2": "1 Zn at 2.29 Å, 2 Gd at 2.76 Å and 3 K (2 at 3.30 and 1 at 3.73 Å)"}, "shortest_distances_of_other_pairs_Å": {"Gd–Zn": 3.36, "K–K": 3.99, "Gd–Gd": 3.99, "Zn–Zn": 3.99}, "lowest_mixture_of_other_formulas": [{"formula": "KGdS2", "space_group": "R-3m", "share_of_atoms": 0.667, "formation_energy_eV_per_atom": -2.161, "structure_is_from": "the Materials Project"}, {"formula": "ZnS", "space_group": "F-43m", "share_of_atoms": 0.333, "formation_energy_eV_per_atom": -0.973, "structure_is_from": "the Materials Project"}], "energy_above_that_mixture_meV_per_atom": 35}, "notes_on_the_results": {"notes": ["Through its 6 S, Gd shares edges with 2 Gd and 4 Zn, and corners with 2 Gd (Gd–S–Gd 144°). Through its 4 S, Zn shares edges with 4 Gd, and corners with 2 Zn (Zn–S–Zn 110°). That count leaves out K.", "The formation energy is relative to bcc K, ferromagnetic hcp Gd, hcp Zn and orthorhombic S₈."], "on_the_method": {"known_error": "On compounds with a large volume per atom in our tests, it missed measured formation enthalpies by 0.06 eV per atom and volumes by 1.7% on average. Its competing phases and elements may have used any of our builds. Put on one zero, their energies agreed within 0.13 meV per atom in nine of ten, but about one magnetic run in fifty ended in another state."}}, "run_times": {"relaxation_and_ground_state": ["The learned potential PET-OMat, first guess at the structure, which DFT may not use (12 atoms): 9 s on 4 vCPUs (AMD EPYC).", "r²SCAN+rVV10 single point, 4 runs (12 atoms, 48 k-points, spin-polarised): from 23 s (light settings) to 27 s on 4 vCPUs (Intel Xeon), summing to 96 s.", "r²SCAN+rVV10 single point, 9 runs (spin-polarised): from 7 s (24 atoms, 24 k-points, light settings) to 39 s (24 atoms, 72 k-points) on 16 vCPUs, summing to 2.4 min.", "r²SCAN+rVV10 relaxation (12 atoms, 48 k-points, spin-polarised, 6 steps): 13 s on 16 vCPUs (Intel Xeon).", "r²SCAN+rVV10 single point with band energies, 2 runs (24 atoms, 72 k-points, spin-polarised): 33 s (bands at 10 k-points) and 92 s (bands at 58 k-points) on 16 vCPUs (Intel Xeon).", "Together these used 82 vCPU-minutes."]}}